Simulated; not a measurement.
{"formula": "Rb3Pb2PaS6", "space_group": "C2/m", "property": "band gap", "method": {"name": "HSE06, without phonons or spin–orbit coupling, but for the values that name the coupling", "program": "dft", "known_error": "In our three tests on gaps that end in an empty f level, HSE06 without spin–orbit coupling lay 0 to 1.1 eV above the measured optical gap."}, "notes": ["The change that spin–orbit coupling makes to the gap is from HSE06 made self-consistent with it.", "Coordinates of k are in the reciprocal axes of the conventional cell.", "The remaining notes are on the crystal's structure and ground state.", "Few compounds of Pa have been made, so a missing competing phase is likelier than usual."], "structure": {"cell": {"a": 7.348, "b": 12.677, "c": 7.87, "beta": 107.94}, "sites": [["Rb", "2a", 0, 0, 0], ["Rb", "4g", 0, 0.3226, 0], ["Pb", "4h", 0, 0.1653, 0.5], ["Pa", "2d", 0, 0.5, 0.5], ["S", "4i", 0.2673, 0, 0.703], ["S", "8j", 0.2171, 0.3487, 0.6987]], "relaxed_in": "r²SCAN+rVV10", "starting_structure": "a calculated one from the Alexandria database"}, "values": {"band_gap_eV": 2.68, "gap_type": "indirect", "valence_top_at": "zone-boundary point k = (0, 0, 0.5)", "conduction_bottom_at": "zone-boundary point k = (0.5, 0.5, 0)", "least_direct_gap_eV": 2.79, "least_direct_gap_at": "zone-boundary point k = (0.5, 0.5, 0)", "band_gap_with_spin_orbit_eV": 2.57, "least_direct_gap_with_spin_orbit_eV": 2.65}, "ground_state": {"method": "r²SCAN+rVV10", "program": "dft", "energy_above_hull_meV_per_atom": 0, "band_gap_eV": 1.85, "band_gap_with_spin_orbit_eV": 1.69, "magnetic_order": "none"}, "run_times": {"this_property": ["HSE06 single point with band energies, 2 runs (12 atoms): 69 s (18 k-points, bands at 3 k-points) and 2.7 min (30 k-points, bands at 6 k-points) on 16 vCPUs.", "HSE06+SOC single point with band energies (12 atoms, 18 k-points, bands at 3 k-points): 11 min on 16 vCPUs (AMD EPYC).", "Together these used 4.0 vCPU-hours."]}}